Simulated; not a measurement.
{"formula": "Ba2CeCdS5", "space_group": "Cmc2_1", "property": "effective masses", "method": {"name": "r²SCAN+rVV10 without spin–orbit coupling or phonons, as the bare bands' conductivity masses, averaged over each edge's carriers at 300 K", "program": "The DFT code and BoltzTraP2 26.3.1"}, "notes": ["A carrier's mass is the harmonic mean over directions.", "The distance to the next band is the least at one k-point, among the states within 0.1 eV of the edge.", "A density-of-states mass gives the effective density of states at 300 K, and can lie under the conductivity mass where a band isn't parabolic.", "Values are capped at 50 mₑ. A heavier mass is only rough, and the interpolation's noise can make it far too light.", "Coordinates of k are in the reciprocal axes of the conventional cell.", "The remaining notes are on the crystal's structure and ground state.", "r²SCAN leaves the 4f electron of trivalent Ce at the Fermi level, which can make an insulator a metal. A partly filled 4f shell has several states in r²SCAN, and a calculation can end in one that is up to 0.1 eV per atom above the lowest."], "caution": "Some of these results are doubtful; see the notes after them.", "structure": {"cell": {"a": 4.214, "b": 17.79, "c": 12.829}, "sites": [["Ba", "4a", 0, 0.1086, 0], ["Ba", "4a", 0, 0.1278, 0.3772], ["Ce", "4a", 0, 0.2086, 0.6738], ["Cd", "4a", 0, 0.4596, 0.2336], ["S", "4a", 0, 0.0568, 0.6294], ["S", "4a", 0, 0.2866, 0.0357], ["S", "4a", 0, 0.3082, 0.3135], ["S", "4a", 0, 0.3575, 0.6849], ["S", "4a", 0, 0.4959, 0.914]], "relaxed_in": "r²SCAN+rVV10", "starting_structure": "a calculated one from the Alexandria database"}, "values": {"electron_mass_mₑ": 42, "electron_masses_by_direction_mₑ": {"along a": 15, "along c": "over 50", "along b": "over 50"}, "electron_density_of_states_mass_mₑ": 34, "effective_density_of_conduction_states_at_300_K_per_cm3": 5e+21, "conduction_bottom_at": "zone-boundary point k = (0, 1, 0)", "distance_to_the_next_conduction_band_eV": 0.0, "hole_mass_mₑ": 2.2, "hole_masses_by_direction_mₑ": {"along c": 1.4, "along a": 1.7, "along b": 30}, "hole_density_of_states_mass_mₑ": 3.1, "effective_density_of_valence_states_at_300_K_per_cm3": 1.3e+20, "valence_top_at": "Γ", "distance_to_the_next_valence_band_eV": 0.02}, "ground_state": {"method": "r²SCAN+rVV10", "program": "dft", "energy_above_hull_meV_per_atom": 6, "magnetic_order": "none"}, "notes_on_the_results": {"notes": ["The conduction band comes within 0.02 eV of its bottom at Γ too.", "Electrons, whose edge lies at the zone-boundary point k = (0, 1, 0): 15.3 mₑ along a, 200 along c and 3900 along b, with a harmonic mean of 42.3. Their band comes within 0.02 eV of that edge at Γ, where the gap counts as direct. Their density-of-states mass, with all bands and valleys, is 34.0 mₑ. At the edge's own wavevector, the next band lies 0.01 eV higher. Among the states within 0.1 eV of the edge, that vertical distance falls to zero.", "HSE06 puts the conduction bottom at zone-boundary point k = (0.5, 0.5, 0.5), so the electrons' masses may differ from these.", "The gap of these bands, 1.04 eV, is well under HSE06's with spin–orbit coupling, 1.81, so their edges may be other states than the real ones, or have other shapes.", "The conduction band may be cerium's 4f, which r²SCAN misplaces.", "The remaining notes are on the crystal's structure and ground state.", "At its size, the gap in r²SCAN+rVV10 is typically 20 to 40% too narrow, by our tests, and can be under half the real one.", "Its Ce comes out tetravalent, with no moment, which is doubtful in a compound without N, O, F or Cl: in our tests Ce was trivalent in all 30 such compounds that had a gap and a measured structure, though most of their formulas ask for that. So the real crystal, if it exists, may have moments on Ce, and then a narrower gap or none, whatever the method's usual error."], "on_the_method": {"known_error": "We have no test on bands as narrow as its electrons', whose masses depend strongly on the functional, and whose real carriers often hop as small polarons."}}, "run_times": {"this_property": ["r²SCAN+rVV10 single point with band energies, 6 runs (18 atoms, 24 k-points): from 18 s (bands at 28 k-points) to 1.7 min (bands at 320 k-points) on 16 vCPUs, summing to 5.0 min.", "r²SCAN+rVV10 single point with band energies (18 atoms, 24 k-points, bands at 1 k-point): 27 s on 4 vCPUs (Intel Xeon).", "BoltzTraP2, band interpolation and Boltzmann transport (18 atoms, 20 bands, 577 irreducible k-points): 17 s on 4 vCPUs (AMD EPYC).", "Together these used 83 vCPU-minutes."]}}